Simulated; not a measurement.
{"formula": "Sr2CaGa4", "space_group": "Immm", "property": "optical response and colour of a metal", "method": {"name": "r²SCAN", "program": "dft", "known_error": "In our tests on 21 metals, its reflectance near 633 nm missed the measured one by 4 percentage points in the median, but by 19 to 28 in copper, TiN and AuAl₂, and in an earlier test by 38 in VN."}, "notes": ["The spectrum is that of independent particles, without local fields or spin–orbit coupling. The free electrons' damping isn't calculated, but taken as 0.1 eV. The transitions between bands are smeared by 0.1 eV, and their lifetimes, which would smooth peaks and dips, are left out.", "A reflectance is a flat surface's at normal incidence, and the colour is that of its mirror reflection in daylight. They and ε are means over polarisations. The film is free-standing and has that mean ε, and the sunlight is AM1.5G. The sphere is far smaller than the wavelength, and a value for a range is a mean over photon energy. The dip is the lowest clear local minimum from 390 to 750 nm, and its place is only rough.", "The lowest plasmon is taken as the first energy at which ε₁ rises through zero with an ε₂ under 2, or under 5 if that zero is sharp. The strongest peak of energy loss can lie far higher. Over 8 eV ε₁ often grazes zero, so the plasmon can be many eV wide, and another zero could have counted. Its energy hasn't been tested against measurement."], "values": {"unscreened_plasma_energy_of_free_electrons_eV": 2.83, "least_unscreened_plasma_energy_over_polarisations_eV": 1.95, "polarisation_of_plasmon_and_onset": "along b", "lowest_plasmon_eV": 11.71, "interband_onset_eV": null, "reflectance_percent": {"450 nm": 41, "550 nm": 48, "633 nm": 53, "650 nm": 53}, "permittivity_at_633_nm": {"ε1": -2.2, "ε2": 17}, "dip_in_reflectance": {"wavelength_nm": 460, "reflectance_percent": 41}, "interband_ε2": {"0.5 eV": 19, "0.75 eV": 21, "1 eV": 20, "1.25 eV": 18, "1.5 eV": 19, "2 eV": 16, "3 eV": 10, "5 eV": 5.6}, "plasmonic_quality_−ε1/ε2_at_633_nm": 0.13, "colour_CIELAB": {"L*": 75, "a*": 2, "b*": 7, "C*": 7}, "sunlight_absorbed_by_an_opaque_piece_percent": 51, "daylight_through_a_10_nm_film_percent": 32, "width_of_hyperbolic_range_eV": 0.0, "absorption_of_a_small_sphere_in_water_um2_per_um3": {"400 to 700 nm": 19, "700 to 1350 nm": 6.5}, "mean_interband_ε2_from_800_to_2500_nm": 20}, "structure": {"cell": {"a": 4.323, "b": 4.601, "c": 19.443}, "sites": [["Sr", "4i", 0, 0, 0.1815], ["Ca", "2b", 0, 0.5, 0.5], ["Ga", "4i", 0, 0, 0.37], ["Ga", "4j", 0.5, 0, 0.4372]], "relaxed_in": "r²SCAN", "starting_structure": "a calculated one from the Alexandria database"}, "ground_state": {"method": "r²SCAN", "program": "dft", "energy_above_hull_meV_per_atom": 34, "magnetic_order": "none"}, "notes_on_the_results": {"notes": ["The free electrons' plasma energy is 2.83 eV (3.1 along a, 3.3 along b and 1.9 along c). The plasmon is given for light polarised along b, where the crystal conducts best. That polarisation's ε₁ first rises through zero at 1.03 eV, but with an ε₂ of 7.6 that is too damped to count as a plasmon. The lowest zero that is sharp, or has little loss, is the plasmon at 11.71 eV.", "Up to 8 eV, the mean ε₂ of the transitions between bands has a local peak of 21 at 1.7 eV. For light polarised along b, the ε₂ of the transitions between bands is already over 1 at 0.3 eV, the lowest energy that is looked at, so no onset is given. A clear window, in which it stays under 1 just above the plasmon, is looked for only where the plasmon lies under 5 eV.", "At 633 nm, by axis, ε is −7.2 + 19i along a, 4.3 + 11i along b and −3.9 + 23i along c. Depending on the polarisation, it reflects 61% along a, 39% along b and 59% along c, a contrast of 22 points.", "The absorption of a small sphere of it in water has no strong, clear peak between 0.5 and 5 eV, but rises to 89 μm² per μm³ by 5 eV. The sphere's plasmon needs ε₁ near −3.5 and a small ε₂.", "From 1.77 eV to 5.06 eV, ε₁ is negative for one polarisation and positive for another, and that is the widest of several such stretches. But to count as hyperbolic it has to be larger in size than ε₂ in both, and no such range is 0.05 eV wide. Within that stretch it comes nearest at 4.21 eV, where ε is −2.5 + 5.7i along a, 2.7 + 6.2i along b and −2.6 + 9.0i along c."]}, "run_times": {"this_property": ["r²SCAN single point with independent-particle optics (7 atoms, 320 k-points, 160-point k-mesh for the optics, 112 bands, k·p interpolation between the k-points): 89 s on 4 vCPUs (AMD EPYC)."]}}